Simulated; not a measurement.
{"formula": "Cu2InSe2S", "space_group": "Cc", "property": "plasma frequency and Fermi velocity", "method": {"name": "r²SCAN", "program": "The DFT code and BoltzTraP2 26.3.1", "known_error": "In our tests on 28 metals, its plasma frequencies missed the measured ones by 13% in the median and were mostly too high, most of all in the magnets Fe and FeSn, at 1.7 and 2.6 times the measured."}, "notes": ["BoltzTraP2 interpolated the bands from 654 irreducible k-points. The sums over the Fermi surface are at 300 K, without spin–orbit coupling. The plasma frequency is Drude's, unscreened. All electrons are taken to have one mean free path λ, which isn't calculated. Correlations that make electrons heavier are left out."], "values": {"plasma_frequency_eV": 2.65, "rms_fermi_velocity_1e5_m_per_s": 3.51, "resistivity_times_mean_free_path_1e-16_ohm_m2": 26.0, "lowest_plasma_frequency_eV": 2.3, "highest_plasma_frequency_eV": 2.98, "resistivity_times_mean_free_path_along_best_axis_1e-16_ohm_m2": 20.3, "resistivity_times_mean_free_path_along_worst_axis_1e-16_ohm_m2": 34.7}, "structure": {"cell": {"a": 6.89, "b": 11.831, "c": 6.841, "beta": 109.96}, "sites": [["Cu", "4a", 0, 0.0729, 0], ["Cu", "4a", 0.02, 0.2365, 0.5225], ["In", "4a", 0.0328, 0.4084, 0.0278], ["Se", "4a", 0.3768, 0.0943, 0.122], ["Se", "4a", 0.3842, 0.2681, 0.6501], ["S", "4a", 0.4153, 0.4188, 0.1504]], "relaxed_in": "r²SCAN", "starting_structure": "a calculated one from the Open Quantum Materials Database"}, "ground_state": {"method": "r²SCAN", "program": "dft", "energy_above_hull_meV_per_atom": 2, "magnetic_order": "none"}, "notes_on_the_results": {"notes": ["The plasma frequency is 2.98 eV at 12° from c, 2.63 at 12° from the normal to the bc plane and 2.30 along b, with a root mean square of 2.65. On their own k-mesh, these sums have 0.48 states per eV and atom at the Fermi level.", "The resistivity times λ is 20.3 × 10⁻¹⁶ Ω m² at 15° from c, 26.9 at 15° from the normal to the bc plane and 34.7 along b, with a harmonic mean of 26.0."]}, "run_times": {"this_property": ["r²SCAN single point with band energies, 5 runs (12 atoms, 192 k-points): from 19 s (bands at 94 k-points) to 1.8 min (bands at 654 k-points) on 16 vCPUs (AMD EPYC), summing to 4.1 min.", "BoltzTraP2, band interpolation and Boltzmann transport, 3 runs (12 atoms, 5 bands): from 3 s (94 irreducible k-points) to 4 s (654 irreducible k-points) on 4 vCPUs (AMD EPYC), summing to 10 s.", "Together these used 67 vCPU-minutes."]}}